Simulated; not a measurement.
{"formula": "Y2Zn3Al", "space_group": "Cm", "property": "orbital make-up of the electronic states", "method": {"name": "r²SCAN, with Löwdin's projections of the states", "program": "our DFT code", "known_error": "In our tests on 61 crystals, our DFT code and VASP agreed within 0.05 eV on a centre and 1 point on a share nine times in ten, but another choice of orbitals often changes a share by 10 to 60% of itself, and typically moves a centre by 0.1 eV, or by 0.3 for an early metal's d and 0.7 for a metal's p."}, "notes": ["Our DFT code projects the states on free atoms' orbitals, made orthogonal by Löwdin's method, and our own script averages over energy, so counts and shares are approximate.", "A shell's centre is the mean energy of the middle 80% of its filled states, over all its element's atoms, and its marks are the means around their 10% and 90% points. Its count includes its share of the bonds, so a formally empty shell has one too.", "In our tests against measurement (in arXiv:1505.05245 and arXiv:2007.11150), r²SCAN put the d states of Zn and Cd 1.6 to 3.2 eV too high.", "Energies are from the Fermi level, and states are counted down to −17 eV. A shell may have gaps between its marks, so its centre is a mean and needn't be a level. Weight in a distant band can pull a mark far out, and the centre too.", "Densities of states are of both spins, and are converged to about 5%, except beside narrow peaks and in dips. Those at the Fermi level are averaged over about 0.1 eV, so beside a steep edge they take in its tail.", "The rest of the states lies in shells that aren't named, such as most elements' outer s, or in no orbital, as between the atoms. Most metals' empty p shells aren't projected on, so their neighbours' counts and shares take in part of that weight.", "The d shell of Y is wide enough to take in part of the neighbours' states, so its weight in the filled states and at the Fermi level can be too high."], "caution": "The crystal's structure or ground state is in some doubt; see the notes after the results.", "values": {"filled_shells": {"Y 4d": {"electrons_per_atom": 2.5, "centre_eV": -1.94, "lower_mark_eV": -5.7, "upper_mark_eV": -0.3}, "Zn 3d": {"electrons_per_atom": 9.9, "centre_eV": -7.3, "lower_mark_eV": -7.6, "upper_mark_eV": -6.9}, "Al 3p": {"electrons_per_atom": 3.0, "centre_eV": -2.29, "lower_mark_eV": -5.8, "upper_mark_eV": -0.7}}, "states_at_the_fermi_level_per_eV_per_atom": 0.46, "mean_states_per_eV_per_atom_in_ranges_from_the_fermi_level": {"−1.5 to 0 eV": 0.6, "−0.3 to 0 eV": 0.52, "0 to 0.3 eV": 0.45, "0 to 1.5 eV": 0.47}, "shares_at_the_fermi_level_percent": {"Y 4d": 64, "Al 3p": 9, "Zn 3d": 1, "the rest": 26}, "states_at_the_fermi_level_per_eV_per_atom_of_its_element": {"Y 4d": 0.88, "Zn 3d": 0.012, "Al 3p": 0.26}}, "structure": {"cell": {"a": 10.335, "b": 4.452, "c": 7.17, "beta": 133.23}, "sites": [["Y", "2a", 0, 0, 0], ["Y", "2a", 0.0679, 0, 0.5726], ["Zn", "2a", 0.3689, 0, 0.5714], ["Zn", "2a", 0.699, 0, 0.998], ["Zn", "2a", 0.7019, 0, 0.4033], ["Al", "2a", 0.3723, 0, 0.1721]], "relaxed_in": "r²SCAN", "starting_structure": "a guess, made by putting other elements into another crystal's structure, and relaxing or resizing it with learned potentials"}, "ground_state": {"method": "r²SCAN", "program": "our DFT code", "energy_above_hull_meV_per_atom": 0, "magnetic_order": "none"}, "notes_on_the_results": {"notes": ["Within 1.5 eV of the Fermi level the density of states, per eV and atom and averaged over about 0.1 eV, is highest (0.81) at +0.40 eV. It stays above half of that from −1.78 to +0.78 eV, which reaches beyond those 1.5 eV. Within 1.5 eV of the Fermi level it is lowest (0.32) at +1.00 eV.", "The remaining notes are on the crystal's structure and ground state.", "Learned potentials relaxed some other structures of this formula and put them higher, and DFT didn't calculate them, so one may still be lower."]}, "run_times": {"this_property": ["Our DFT code, r²SCAN single point with density of states (6 atoms, 9×9×9 k-mesh, 17×17×17 k-mesh for the density of states): 89 s on 16 vCPUs (Intel Xeon)."]}}